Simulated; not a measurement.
{"formula": "Cu2HgGeSe3S", "space_group": "Cm", "property": "surface energy and work function", "of": {"face": "(0 0 1)", "terminations": ["half a plane of Cu, with 2 Se at 1.31 Å beneath it as cut", "half a plane of Cu, with Se at 1.13 Å beneath it as cut"]}, "method": {"name": "r²SCAN on a slab", "program": "dft", "known_error": "In our r²SCAN tests, work functions were 0.2 eV too low on average and up to 0.7 (37 faces of 16 crystals), and five elements' mean surface energies within 21% of measurement; compounds' are untested."}, "notes": ["The surface stress is rough: in our test on one face of a metal, it went from 0.8 to 1.9 N/m with the mesh and the thickness.", "The cut leaves half of one plane on each side, and a face that ends in a whole plane can have very different values.", "The cut breaks 9.2 Cu–Se (2.42 to 2.43 Å) and 3.1 Cu–S (2.26 Å) bonds per nm², for the two new faces together.", "The slab's two sides differ, so its energy and stress are their means, and any pair of numbers is in the order of the terminations.", "The slab is bare and stoichiometric. A learned potential (PET-OMat) chose its cut and starting positions, from which r²SCAN relaxed it, with its middle held. A reconstruction may have been missed, and no other thickness was tried.", "The values leave out spin–orbit coupling.", "The remaining notes are on the crystal's structure and ground state.", "r²SCAN puts Cu's and Ag's filled d levels too high, so such a compound's gap is typically 0.6 to 1.1 eV too narrow, and can close."], "caution": "Some of these results are doubtful; see the notes after them.", "structure": {"cell": {"a": 8.075, "b": 8.102, "c": 6.767, "beta": 126.16}, "sites": [["Cu", "4b", 0, 0.2353, 0], ["Hg", "2a", 0.4936, 0, 0.4832], ["Ge", "2a", 0.9997, 0, 0.481], ["Se", "2a", 0.631, 0, 0.2065], ["Se", "4b", 0.1321, 0.2291, 0.7593], ["S", "2a", 0.0923, 0, 0.2219]], "relaxed_in": "r²SCAN", "starting_structure": "a calculated one from the Open Quantum Materials Database", "slab": {"atoms": 24, "thickness_A": 16.4, "surface_cell": {"a": 5.72, "b": 5.72, "gamma": 90.2}}}, "values": {"mean_surface_energy_J_per_m2": 0.32, "work_function_eV": null, "mean_tensile_surface_stress_averaged_over_directions_N_per_m": 0.1, "outer_atoms_move_out_from_slab_middle_A": [{"Cu": -1.18}, {"Cu": -1.06}]}, "ground_state": {"method": "r²SCAN", "program": "dft", "energy_above_hull_meV_per_atom": 11, "magnetic_order": "none"}, "notes_on_the_results": {"notes": ["The crystal has next to no gap, but the slab has one of 0.45 eV, and its Fermi level is taken at the middle of that. So its levels are unreliable, and aren't given as values.", "Relaxing moves Cu atoms by up to 1.2 Å, so the values are of a face that has rearranged, and may no longer end as it was cut.", "The atoms of so soft a crystal can stay where the learned potential left them, with forces under the limit, so the outer atoms' moves are unsure."]}, "run_times": {"this_property": ["The learned potential PET-OMat, first guess at the structure, which DFT may not use (8 atoms): 8 s on 4 vCPUs (Intel Xeon).", "The learned potential PET-OMat, screening and relaxations of candidate slabs, 3 runs (at most 112 atoms): from 48 s (1 face) to 5.8 min (13 faces) on 16 vCPUs, summing to 8.2 min.", "r²SCAN relaxation in a fixed cell, 5 runs (cell with vacuum): from 1.9 min (24 atoms, 42 k-points, 6 steps) to 4.0 min (48 atoms, 24 k-points, 6 steps) on 16 vCPUs (AMD EPYC), summing to 15 min.", "r²SCAN single point, 8 runs: from 57 s (8 atoms, 1,040 k-points) to 4.2 min (48 atoms, 48 k-points, cell with vacuum) on 16 vCPUs, summing to 21 min.", "r²SCAN single point (8 atoms, 1,200 k-points): 2.2 min on 4 vCPUs (Intel Xeon 6975P-C).", "r²SCAN single point (16 atoms, 624 k-points): 7 s on one H100 GPU.", "r²SCAN single point with band energies, 3 runs (cell with vacuum): from 2.0 min (24 atoms, 100 k-points, bands at 38 k-points) to 4.6 min (48 atoms, 48 k-points, bands at 17 k-points) on 16 vCPUs (AMD EPYC), summing to 11 min.", "Together these used 15 vCPU-hours and 7 s of an H100.", "These runs were for 5 cuts of its faces together."]}}